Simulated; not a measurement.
{"formula": "LaCuGe", "space_group": "P6_3/mmc", "property": "optical response and colour of a metal", "method": {"name": "r²SCAN", "program": "dft", "known_error": "In our tests on 21 metals, its reflectance near 633 nm missed the measured one by 4 percentage points in the median, but by 19 to 28 in copper, TiN and AuAl₂, and in an earlier test by 38 in VN."}, "notes": ["The spectrum is that of independent particles, without local fields or spin–orbit coupling. The free electrons' damping isn't calculated, but taken as 0.1 eV. The transitions between bands are smeared by 0.1 eV, and their lifetimes, which would smooth peaks and dips, are left out.", "A reflectance is a flat surface's at normal incidence, and the colour is that of its mirror reflection in daylight. They and ε are means over polarisations. The film is free-standing and has that mean ε, and the sunlight is AM1.5G. The sphere is far smaller than the wavelength, and a value for a range is a mean over photon energy. The dip is the lowest clear local minimum from 390 to 750 nm, and its place is only rough.", "r²SCAN puts the filled d bands of Cu too high, so any transitions from them begin too low, in a true metal by some tenths of an eV. r²SCAN misplaces the f levels of La, so the transitions from or to them are unreliable.", "The lowest plasmon is taken as the first energy at which ε₁ rises through zero with an ε₂ under 2, or under 5 if that zero is sharp. The strongest peak of energy loss can lie far higher. Over 8 eV ε₁ often grazes zero, so the plasmon can be many eV wide, and another zero could have counted. Its energy hasn't been tested against measurement."], "caution": "The crystal's structure or ground state is in some doubt; see the notes after the results.", "values": {"unscreened_plasma_energy_of_free_electrons_eV": 1.9, "least_unscreened_plasma_energy_over_polarisations_eV": 1.01, "polarisation_of_plasmon_and_onset": "across c", "lowest_plasmon_eV": 13.59, "interband_onset_eV": null, "reflectance_percent": {"450 nm": 40, "550 nm": 41, "633 nm": 45, "650 nm": 46}, "permittivity_at_633_nm": {"ε1": 2.9, "ε2": 14}, "dip_in_reflectance": {"wavelength_nm": 520, "reflectance_percent": 39}, "interband_ε2": {"0.5 eV": 6.1, "0.75 eV": 14, "1 eV": 28, "1.25 eV": 34, "1.5 eV": 23, "2 eV": 14, "3 eV": 13, "5 eV": 10}, "colour_CIELAB": {"L*": 71, "a*": 4, "b*": 2, "C*": 5}, "sunlight_absorbed_by_an_opaque_piece_percent": 51, "daylight_through_a_10_nm_film_percent": 35, "width_of_hyperbolic_range_eV": 0.0, "absorption_of_a_small_sphere_in_water_um2_per_um3": {"400 to 700 nm": 15, "700 to 1350 nm": 4.9}, "mean_interband_ε2_from_800_to_2500_nm": 23}, "structure": {"cell": {"a": 4.309, "c": 8.22}, "sites": [["La", "2a", 0, 0, 0], ["Cu", "2c", "1/3", "2/3", 0.25], ["Ge", "2d", "1/3", "2/3", 0.75]], "relaxed_in": "r²SCAN", "starting_structure": "a guess, made by putting other elements into a known structure and scaling its cell"}, "ground_state": {"method": "r²SCAN", "program": "dft", "energy_above_hull_meV_per_atom": 0, "magnetic_order": "none"}, "notes_on_the_results": {"notes": ["The free electrons' plasma energy is 1.90 eV (2.2 across c and 1.0 along c). The plasmon is given for light polarised across c, where the crystal conducts best. That polarisation's ε₁ first rises through zero at 0.42 eV, but with an ε₂ of 12 that is too damped to count as a plasmon. The lowest zero that is sharp, or has little loss, is the plasmon at 13.59 eV.", "Up to 8 eV, the mean ε₂ of the transitions between bands has a local peak of 38 at 1.2 eV. For light polarised across c, the ε₂ of the transitions between bands is already over 1 at 0.3 eV, the lowest energy that is looked at, so no onset is given. A clear window, in which it stays under 1 just above the plasmon, is looked for only where the plasmon lies under 5 eV.", "At 633 nm, depending on the polarisation, it reflects 44% across c and 47% along c, a contrast of 3 points.", "The absorption of a small sphere of it in water has no strong, clear peak between 0.5 and 5 eV, but rises to 46 μm² per μm³ by 5 eV. The sphere's plasmon needs ε₁ near −3.5 and a small ε₂.", "From 3.94 eV to 4.31 eV, ε₁ is negative for one polarisation and positive for another, and that is the widest of several such stretches. But to count as hyperbolic it has to be larger in size than ε₂ in both, and no such range is 0.05 eV wide. Within that stretch it comes nearest at 4.12 eV, where ε is −1.1 + 9.3i across c and 3.0 + 9.6i along c.", "The remaining notes are on the crystal's structure and ground state.", "The crystal's relaxation began in space group P6_3mc with 6 atoms in the primitive cell, and ended within 0.03 Å of the higher symmetry of space group P6_3/mmc.", "Learned potentials relaxed some other structures of this formula and put them higher, and DFT didn't calculate them, so one may still be lower."]}, "run_times": {"this_property": ["r²SCAN single point with independent-particle optics (6 atoms, 600 k-points, 108 bands, k·p interpolation between the k-points): 1.8 min on 4 vCPUs (Intel Xeon)."]}}